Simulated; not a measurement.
{"formula": "Bi3ScO6", "space_group": "R-3", "property": "electronic permittivity and Born charges", "method": {"name": "HSE06 perturbation theory, with the ions held, on the structure from r²SCAN", "program": "dft", "known_error": "In our tests of HSE06 on 19 crystals without moments, the electronic permittivity was typically 2% from the measured one, and at worst 35% too low."}, "notes": ["The indices and the reflectance, at normal incidence, hold well below the gap and above the vibrations, and the polarisability is by Clausius and Mossotti's relation. A single permittivity is a mean over directions, and the single index and the reflectance follow from the mean electronic permittivity. The principal indices are listed lowest first, and the birefringence is their spread.", "Tensors have x along a and y in the plane of a and b, and a Born tensor is that of the atom at its site's listed position, with a row for each direction of the field. An element's sites are numbered in the structure's order.", "The structure's stability wasn't tested in HSE06.", "The values leave out spin–orbit coupling.", "The remaining notes are on the crystal's structure and ground state.", "With spin–orbit coupling a gap in r²SCAN is usually too narrow, so it needn't be nearer the real one than the gap without."], "values": {"electronic_permittivity": 5.06, "refractive_index": 2.25, "principal_refractive_indices": [2.192, 2.278, 2.278], "birefringence": 0.086, "reflectance_below_the_gap": 0.148, "electronic_polarisability_Å3_per_formula_unit": 22.0, "electronic_permittivity_tensor": [[5.19, 0, 0], [0, 5.19, 0], [0, 0, 4.81]], "born_charges_e": [{"site": "Bi", "mean": 4.15, "tensor": [[4.38, 0.05, 0.12], [0.16, 4.25, 1.01], [0.36, 0.24, 3.82]]}, {"site": "Sc1", "mean": 3.78, "tensor": [[3.12, -0.02, 0], [0.02, 3.12, 0], [0, 0, 5.11]]}, {"site": "Sc2", "mean": 4.41, "tensor": [[4.75, 0.24, 0], [-0.24, 4.75, 0], [0, 0, 3.73]]}, {"site": "O1", "mean": -2.87, "tensor": [[-3.62, -0.42, -0.33], [-0.2, -3.08, 0.23], [-0.34, 0.22, -1.92]]}, {"site": "O2", "mean": -2.64, "tensor": [[-1.84, -0.24, -0.19], [-0.48, -2.71, 0.08], [-0.3, 0.54, -3.37]]}]}, "structure": {"cell": {"a": 10.219, "c": 10.647}, "sites": [["Bi", "18f", 0.0488, 0.2577, 0.2023], ["Sc", "3a", 0, 0, 0], ["Sc", "3b", 0, 0, 0.5], ["O", "18f", 0.0213, 0.1723, 0.8767], ["O", "18f", 0.0533, 0.1965, 0.3928]], "relaxed_in": "r²SCAN", "starting_structure": "a calculated one from the Alexandria database"}, "ground_state": {"method": "r²SCAN", "program": "dft", "energy_above_hull_meV_per_atom": 59, "magnetic_order": "none"}, "notes_on_the_results": {"notes": ["The remaining notes are on the crystal's structure and ground state.", "Without spin–orbit coupling, a wide gap in r²SCAN of an oxide of Bi is typically within about 10% of the measured edge of absorption."]}, "run_times": {"this_property": ["HSE06 single point (20 atoms, 3×3×3 k-mesh): 21 s on 16 vCPUs (AMD EPYC).", "HSE06 DFPT permittivity and Born charges with their ground state (20 atoms, 3×3×3 k-mesh): 5.5 min on 32 vCPUs (AMD EPYC).", "Together these used 3.0 vCPU-hours."]}}